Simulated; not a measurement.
{"material": "amorphous La₀.₆Ta₀.₄O₁.₉ on 4H-SiC", "family": "amorphous insulators on GaN and silicon carbide", "design": {"channel": "4H-SiC", "host": "La", "guest": "Ta", "share": 0.4, "nitrogen": 0}, "what": "one periodic stack of amorphous La₀.₆Ta₀.₄O₁.₉ and 4H-SiC(0001), with two interfaces", "formula": "La18Ta12C120H24O69Si120", "method": "Quenched from the melt with the learned potential PET-MAD, and partly relaxed in r²SCAN with the channel's inner planes held. The barriers use this stack's line-up, HSE06 edges for the channel, and dielectric-dependent PBE0 edges for the vibrating glass. The channel is two mirrored halves, whose backs are capped with hydrogen and face each other across a gap.", "check_against_measurements": {"summary": "Barriers for holes were compared with 18 photoemission values from three groups, mostly of simple oxides on GaN. A change of insulator within one group's values was 0.63 eV off, against 1.03 eV for predicting no change, but among the metal oxides alone it was hardly better than predicting no change. Barriers for electrons failed the same check (1.6 eV off, no better than no change), and oxynitrides, the interface's own dipole and the other properties are unchecked.", "properties": {"barrier for holes": {"bar": "missed, with an error in a change of 0.63 eV, where 0.5 was allowed and predicting no change gives 1.03", "least_change_taken_as_resolved": "0.65 eV"}}, "failed": {"barrier for electrons": "an error in a change of 1.63 eV, against a bar of 0.50 and 1.60 for predicting no change"}}, "known_limit": "Against 12 measured cases on GaN and SiC, ten of this method's conduction edges were within about 0.8 eV, as often high as low. MgO's was about 3 eV too low, and that of an oxide of Al and Ti 1.5 eV too high. So a change in the barrier for electrons between insulators was no better than predicting none.", "caveats": ["By our own rule, a cell is partly crystallised if its cations' strongest Bragg peak is over half a perfect crystal's. Glassy ones have 0.15 to 0.4 of it, and some lie between.", "The hybrid's gaps of these glasses can miss those of real films by about 2 eV either way. Silica's is 9.9 eV against a measured 8.9 (Afanas'ev and Stesmans, 2000), and MgO's barriers on GaN are 2.3 eV for holes and 0.1 for electrons, against a measured 1.2 and 2.8 (Supardan and colleagues, 2019)."], "quench_ps": 13.8, "partly_crystallised": false, "strongest_bragg_peak_of_the_cations": 0.361, "barriers_ev": {"electrons": 0.122, "holes": 2.615}, "r2scan_gap_at_one_k_point_ev": 2.36, "largest_force_left_ev_angstrom": 0.231, "structure_from_learned_potential": {"lattice_angstrom": [[9.228, 5.328, 0.0], [-9.228, 5.328, 0.0], [0.0, 0.0, 45.312]], "sites_fractional": [["Si", 0.0003, 0.5036, 0.6057], ["Si", 0.1673, 0.8329, 0.6045], ["Si", 0.997, 0.0082, 0.6043], ["Si", 0.1683, 0.3366, 0.6047], ["Si", 0.3373, 0.6662, 0.6049], ["Si", 0.3242, 0.1601, 0.6043], ["Si", 0.4962, 0.4933, 0.6054], ["Si", 0.6653, 0.8385, 0.6049], ["Si", 0.497, 0.0009, 0.6029], ["Si", 0.6708, 0.3383, 0.6055], ["Si", 0.8338, 0.6691, 0.6066], ["Si", 0.829, 0.1664, 0.6051], ["C", 0.1683, 0.6661, 0.5914], ["C", 0.3309, 0.9986, 0.5901], ["C", 0.1651, 0.1694, 0.59], ["C", 0.3352, 0.5004, 0.5905], ["C", 0.4994, 0.835, 0.5904], ["C", 0.4984, 0.3287, 0.5918], ["C", 0.6647, 0.6674, 0.593], ["C", 0.8292, 0.0019, 0.5903], ["C", 0.6656, 0.1694, 0.5911], ["C", 0.8346, 0.504, 0.5912], ["C", 0.9996, 0.8371, 0.5922], ["C", 0.9974, 0.3341, 0.5922], ["Si", 0.1668, 0.6662, 0.5495], ["Si", 0.3327, 0.9996, 0.5488], ["Si", 0.1665, 0.1673, 0.5489], ["Si", 0.3338, 0.5, 0.5492], ["Si", 0.4998, 0.8333, 0.549], ["Si", 0.4997, 0.3324, 0.5496], ["Si", 0.6664, 0.6668, 0.5501], ["Si", 0.8325, 0.0004, 0.549], ["Si", 0.6667, 0.1675, 0.5492], ["Si", 0.8336, 0.5009, 0.5495], ["Si", 0.9997, 0.8338, 0.5498], ["Si", 0.9993, 0.3334, 0.5498], ["C", 0.1667, 0.5, 0.5354], ["C", 0.3333, 0.8333, 0.5354], ["C", 0.1667, 1.0, 0.5354], ["C", 0.3333, 0.3333, 0.5354], ["C", 0.5, 0.6667, 0.5354], ["C", 0.5, 0.1667, 0.5354], ["C", 0.6667, 0.5, 0.5354], ["C", 0.8333, 0.8333, 0.5354], ["C", 0.6667, 1.0, 0.5354], ["C", 0.8333, 0.3333, 0.5354], ["C", 0.0, 0.6667, 0.5354], ["C", 0.0, 0.1667, 0.5354], ["Si", 0.1667, 0.5, 0.4937], ["Si", 0.3333, 0.8333, 0.4937], ["Si", 0.1667, 1.0, 0.4937], ["Si", 0.3333, 0.3333, 0.4937], ["Si", 0.5, 0.6667, 0.4937], ["Si", 0.5, 0.1667, 0.4937], ["Si", 0.6667, 0.5, 0.4937], ["Si", 0.8333, 0.8333, 0.4937], ["Si", 0.6667, 1.0, 0.4937], ["Si", 0.8333, 0.3333, 0.4937], ["Si", 0.0, 0.6667, 0.4937], ["Si", 0.0, 0.1667, 0.4937], ["C", 0.1667, 0.6667, 0.4797], ["C", 0.3333, 0.0, 0.4797], ["C", 0.1667, 0.1667, 0.4797], ["C", 0.3333, 0.5, 0.4797], ["C", 0.5, 0.8333, 0.4797], ["C", 0.5, 0.3333, 0.4797], ["C", 0.6667, 0.6667, 0.4797], ["C", 0.8333, 0.0, 0.4797], ["C", 0.6667, 0.1667, 0.4797], ["C", 0.8333, 0.5, 0.4797], ["C", 0.0, 0.8333, 0.4797], ["C", 0.0, 0.3333, 0.4797], ["Si", 0.1667, 0.6667, 0.4381], ["Si", 0.3333, 0.0, 0.4381], ["Si", 0.1667, 0.1667, 0.4381], ["Si", 0.3333, 0.5, 0.4381], ["Si", 0.5, 0.8333, 0.4381], ["Si", 0.5, 0.3333, 0.4381], ["Si", 0.6667, 0.6667, 0.4381], ["Si", 0.8333, 0.0, 0.4381], ["Si", 0.6667, 0.1667, 0.4381], ["Si", 0.8333, 0.5, 0.4381], ["Si", 0.0, 0.8333, 0.4381], ["Si", 0.0, 0.3333, 0.4381], ["C", 1.0, 0.5, 0.4243], ["C", 0.1667, 0.8333, 0.4243], ["C", 0.0, 0.0, 0.4243], ["C", 0.1667, 0.3333, 0.4243], ["C", 0.3333, 0.6667, 0.4243], ["C", 0.3333, 0.1667, 0.4243], ["C", 0.5, 0.5, 0.4243], ["C", 0.6667, 0.8333, 0.4243], ["C", 0.5, 1.0, 0.4243], ["C", 0.6667, 0.3333, 0.4243], ["C", 0.8333, 0.6667, 0.4243], ["C", 0.8333, 0.1667, 0.4243], ["Si", 1.0, 0.5, 0.3825], ["Si", 0.1667, 0.8333, 0.3825], ["Si", 0.0, 0.0, 0.3825], ["Si", 0.1667, 0.3333, 0.3825], ["Si", 0.3333, 0.6667, 0.3825], ["Si", 0.3333, 0.1667, 0.3825], ["Si", 0.5, 0.5, 0.3825], ["Si", 0.6667, 0.8333, 0.3825], ["Si", 0.5, 1.0, 0.3825], ["Si", 0.6667, 0.3333, 0.3825], ["Si", 0.8333, 0.6667, 0.3825], ["Si", 0.8333, 0.1667, 0.3825], ["C", 0.1667, 0.6667, 0.3686], ["C", 0.3333, 0.0, 0.3686], ["C", 0.1667, 0.1667, 0.3686], ["C", 0.3333, 0.5, 0.3686], ["C", 0.5, 0.8333, 0.3686], ["C", 0.5, 0.3333, 0.3686], ["C", 0.6667, 0.6667, 0.3686], ["C", 0.8333, 0.0, 0.3686], ["C", 0.6667, 0.1667, 0.3686], ["C", 0.8333, 0.5, 0.3686], ["C", 0.0, 0.8333, 0.3686], ["C", 0.0, 0.3333, 0.3686], ["H", 0.1667, 0.6667, 0.345], ["H", 0.3333, 0.0, 0.345], ["H", 0.1667, 0.1667, 0.345], ["H", 0.3333, 0.5, 0.345], ["H", 0.5, 0.8333, 0.345], ["H", 0.5, 0.3333, 0.345], ["H", 0.6667, 0.6667, 0.345], ["H", 0.8333, 0.0, 0.345], ["H", 0.6667, 0.1667, 0.345], ["H", 0.8333, 0.5, 0.345], ["H", 0.0, 0.8333, 0.345], ["H", 0.0, 0.3333, 0.345], ["Si", 0.9984, 0.4987, 0.0015], ["Si", 0.1648, 0.8326, 0.0006], ["Si", 0.9975, 0.9957, 0.9991], ["Si", 0.1705, 0.338, 0.0001], ["Si", 0.3325, 0.6676, 0.9996], ["Si", 0.3325, 0.1654, 0.0002], ["Si", 0.5002, 0.4984, 0.0003], ["Si", 0.6645, 0.8334, 0.9975], ["Si", 0.4968, 0.9995, 0.0006], ["Si", 0.6648, 0.3315, 0.0002], ["Si", 0.8312, 0.6637, 0.0004], ["Si", 0.8388, 0.1665, 0.9988], ["C", 0.1654, 0.6666, 0.0138], ["C", 0.3313, 0.9993, 0.0144], ["C", 0.1653, 0.1658, 0.013], ["C", 0.336, 0.5026, 0.0141], ["C", 0.4996, 0.8342, 0.0134], ["C", 0.4986, 0.3316, 0.0142], ["C", 0.6652, 0.6671, 0.0131], ["C", 0.8323, 0.9978, 0.013], ["C", 0.6684, 0.1655, 0.0127], ["C", 0.8309, 0.4972, 0.0143], ["C", 0.9987, 0.8313, 0.014], ["C", 0.0012, 0.3333, 0.014], ["Si", 0.1666, 0.6668, 0.0556], ["Si", 0.3329, 0.9999, 0.0558], ["Si", 0.1662, 0.1664, 0.0551], ["Si", 0.3341, 0.5006, 0.0556], ["Si", 0.5004, 0.8335, 0.0552], ["Si", 0.4996, 0.3331, 0.0557], ["Si", 0.6662, 0.6672, 0.0551], ["Si", 0.8329, 0.9994, 0.0549], ["Si", 0.6673, 0.1664, 0.0551], ["Si", 0.8327, 0.4994, 0.0558], ["Si", 0.9998, 0.8332, 0.0556], ["Si", 0.0, 0.3329, 0.0556], ["C", 0.1667, 0.5, 0.0693], ["C", 0.3333, 0.8333, 0.0693], ["C", 0.1667, 1.0, 0.0693], ["C", 0.3333, 0.3333, 0.0693], ["C", 0.5, 0.6667, 0.0693], ["C", 0.5, 0.1667, 0.0693], ["C", 0.6667, 0.5, 0.0693], ["C", 0.8333, 0.8333, 0.0693], ["C", 0.6667, 1.0, 0.0693], ["C", 0.8333, 0.3333, 0.0693], ["C", 0.0, 0.6667, 0.0693], ["C", 0.0, 0.1667, 0.0693], ["Si", 0.1667, 0.5, 0.1111], ["Si", 0.3333, 0.8333, 0.1111], ["Si", 0.1667, 1.0, 0.1111], ["Si", 0.3333, 0.3333, 0.1111], ["Si", 0.5, 0.6667, 0.1111], ["Si", 0.5, 0.1667, 0.1111], ["Si", 0.6667, 0.5, 0.1111], ["Si", 0.8333, 0.8333, 0.1111], ["Si", 0.6667, 1.0, 0.1111], ["Si", 0.8333, 0.3333, 0.1111], ["Si", 0.0, 0.6667, 0.1111], ["Si", 0.0, 0.1667, 0.1111], ["C", 0.1667, 0.6667, 0.1251], ["C", 0.3333, 0.0, 0.1251], ["C", 0.1667, 0.1667, 0.1251], ["C", 0.3333, 0.5, 0.1251], ["C", 0.5, 0.8333, 0.1251], ["C", 0.5, 0.3333, 0.1251], ["C", 0.6667, 0.6667, 0.1251], ["C", 0.8333, 0.0, 0.1251], ["C", 0.6667, 0.1667, 0.1251], ["C", 0.8333, 0.5, 0.1251], ["C", 0.0, 0.8333, 0.1251], ["C", 0.0, 0.3333, 0.1251], ["Si", 0.1667, 0.6667, 0.1667], ["Si", 0.3333, 0.0, 0.1667], ["Si", 0.1667, 0.1667, 0.1667], ["Si", 0.3333, 0.5, 0.1667], ["Si", 0.5, 0.8333, 0.1667], ["Si", 0.5, 0.3333, 0.1667], ["Si", 0.6667, 0.6667, 0.1667], ["Si", 0.8333, 0.0, 0.1667], ["Si", 0.6667, 0.1667, 0.1667], ["Si", 0.8333, 0.5, 0.1667], ["Si", 0.0, 0.8333, 0.1667], ["Si", 0.0, 0.3333, 0.1667], ["C", 1.0, 0.5, 0.1805], ["C", 0.1667, 0.8333, 0.1805], ["C", 0.0, 0.0, 0.1805], ["C", 0.1667, 0.3333, 0.1805], ["C", 0.3333, 0.6667, 0.1805], ["C", 0.3333, 0.1667, 0.1805], ["C", 0.5, 0.5, 0.1805], ["C", 0.6667, 0.8333, 0.1805], ["C", 0.5, 1.0, 0.1805], ["C", 0.6667, 0.3333, 0.1805], ["C", 0.8333, 0.6667, 0.1805], ["C", 0.8333, 0.1667, 0.1805], ["Si", 1.0, 0.5, 0.2223], ["Si", 0.1667, 0.8333, 0.2223], ["Si", 0.0, 0.0, 0.2223], ["Si", 0.1667, 0.3333, 0.2223], ["Si", 0.3333, 0.6667, 0.2223], ["Si", 0.3333, 0.1667, 0.2223], ["Si", 0.5, 0.5, 0.2223], ["Si", 0.6667, 0.8333, 0.2223], ["Si", 0.5, 1.0, 0.2223], ["Si", 0.6667, 0.3333, 0.2223], ["Si", 0.8333, 0.6667, 0.2223], ["Si", 0.8333, 0.1667, 0.2223], ["C", 0.1667, 0.6667, 0.2362], ["C", 0.3333, 0.0, 0.2362], ["C", 0.1667, 0.1667, 0.2362], ["C", 0.3333, 0.5, 0.2362], ["C", 0.5, 0.8333, 0.2362], ["C", 0.5, 0.3333, 0.2362], ["C", 0.6667, 0.6667, 0.2362], ["C", 0.8333, 0.0, 0.2362], ["C", 0.6667, 0.1667, 0.2362], ["C", 0.8333, 0.5, 0.2362], ["C", 0.0, 0.8333, 0.2362], ["C", 0.0, 0.3333, 0.2362], ["H", 0.1667, 0.6667, 0.2598], ["H", 0.3333, 0.0, 0.2598], ["H", 0.1667, 0.1667, 0.2598], ["H", 0.3333, 0.5, 0.2598], ["H", 0.5, 0.8333, 0.2598], ["H", 0.5, 0.3333, 0.2598], ["H", 0.6667, 0.6667, 0.2598], ["H", 0.8333, 0.0, 0.2598], ["H", 0.6667, 0.1667, 0.2598], ["H", 0.8333, 0.5, 0.2598], ["H", 0.0, 0.8333, 0.2598], ["H", 0.0, 0.3333, 0.2598], ["Ta", 0.522, 0.3469, 0.9357], ["O", 0.8089, 0.0134, 0.6932], ["O", 0.6525, 0.4764, 0.9094], ["Ta", 0.7287, 0.9077, 0.8676], ["Ta", 0.1402, 0.4, 0.8594], ["O", 0.1967, 0.3821, 0.8212], ["La", 0.3991, 0.5865, 0.9275], ["O", 0.2992, 0.5262, 0.7006], ["O", 0.6504, 0.33, 0.964], ["La", 0.4624, 0.018, 0.7345], ["O", 0.1337, 0.445, 0.9093], ["O", 0.506, 0.8534, 0.6923], ["O", 0.6902, 0.3546, 0.6421], ["O", 0.6745, 0.4882, 0.693], ["O", 0.3627, 0.8755, 0.9108], ["O", 0.4318, 0.2489, 0.7256], ["O", 0.45, 0.335, 0.7874], ["La", 0.853, 0.3191, 0.7694], ["O", 0.9571, 0.9437, 0.7432], ["La", 0.4714, 0.2613, 0.6736], ["O", 0.1714, 0.9984, 0.9139], ["O", 0.669, 0.0407, 0.867], ["O", 0.116, 0.2246, 0.8749], ["O", 0.6091, 0.139, 0.6926], ["La", 0.448, 0.5352, 0.8169], ["O", 0.9834, 0.6861, 0.6926], ["O", 0.7427, 0.3325, 0.8154], ["O", 0.984, 0.4269, 0.8551], ["O", 0.6636, 0.7264, 0.725], ["La", 0.6646, 0.0234, 0.9303], ["Ta", 0.8449, 0.5088, 0.6718], ["O", 0.2063, 0.9393, 0.8476], ["O", 0.092, 0.3444, 0.747], ["O", 0.1816, 0.3527, 0.9645], ["O", 0.6945, 0.6572, 0.7921], ["O", 0.2698, 0.7483, 0.8141], ["O", 0.2469, 0.9722, 0.7693], ["La", 0.5517, 0.6548, 0.6734], ["La", 0.3008, 0.1659, 0.8742], ["O", 0.1493, 0.1601, 0.6997], ["La", 0.2326, 0.7162, 0.6763], ["O", 0.9955, 0.9856, 0.963], ["La", 0.0378, 0.7513, 0.7428], ["Ta", 0.9779, 0.4587, 0.925], ["O", 0.8582, 0.9663, 0.9009], ["O", 0.5869, 0.7703, 0.839], ["O", 0.8174, 0.2949, 0.9111], ["Ta", 0.3165, 0.9838, 0.9367], ["O", 0.7124, 0.0228, 0.7524], ["La", 0.7601, 0.406, 0.8686], ["La", 0.4002, 0.8177, 0.8625], ["O", 0.6118, 0.2293, 0.7659], ["Ta", 0.6391, 0.0151, 0.668], ["O", 0.4905, 0.4729, 0.6415], ["La", 0.6172, 0.4784, 0.7458], ["La", 0.079, 0.9423, 0.6717], ["Ta", 0.2293, 0.8927, 0.8094], ["O", 0.1757, 0.8326, 0.6405], ["La", 0.0251, 0.2668, 0.6767], ["O", 0.3546, 0.6687, 0.6408], ["O", 0.831, 0.6579, 0.9649], ["O", 0.8082, 0.155, 0.6421], ["O", 0.4399, 0.0451, 0.8144], ["O", 0.8749, 0.9288, 0.8364], ["O", 0.9642, 0.6008, 0.9052], ["O", 0.4811, 0.0022, 0.964], ["O", 0.9939, 0.4981, 0.9652], ["O", 0.9887, 0.0304, 0.6395], ["Ta", 0.7812, 0.9243, 0.7303], ["O", 0.341, 0.1612, 0.9635], ["O", 0.7969, 0.6361, 0.8506], ["O", 0.4715, 0.1649, 0.9138], ["O", 0.0145, 0.7842, 0.8002], ["O", 0.5755, 0.7945, 0.8964], ["O", 0.6599, 0.8556, 0.6416], ["O", 0.3517, 0.3357, 0.9151], ["O", 0.1737, 0.8461, 0.9637], ["Ta", 0.5444, 0.2449, 0.8064], ["O", 0.4019, 0.5357, 0.7629], ["O", 0.5021, 0.0041, 0.6397], ["O", 0.5003, 0.4839, 0.9636], ["O", 0.2181, 0.6779, 0.7429], ["O", 0.8368, 0.6642, 0.6429], ["O", 0.8526, 0.1676, 0.9626], ["O", 0.325, 0.569, 0.8656], ["O", 0.3001, 0.1347, 0.6399], ["La", 0.0811, 0.1826, 0.9301], ["O", 0.5105, 0.3163, 0.8438], ["O", 0.1734, 0.3468, 0.6401], ["Ta", 0.2542, 0.5254, 0.74], ["Ta", 0.8424, 0.7551, 0.8191], ["O", 0.8543, 0.518, 0.7561], ["O", 0.2534, 0.9215, 0.7066], ["O", 0.6566, 0.8367, 0.9614], ["La", 0.912, 0.788, 0.9262], ["La", 0.2126, 0.1717, 0.7465], ["O", 0.9977, 0.5138, 0.6423], ["O", 0.3292, 0.6689, 0.9641], ["O", 0.8995, 0.3993, 0.6948]]}, "structure_after_r2scan": {"lattice_angstrom": [[9.228, 5.328, 0.0], [-9.228, 5.328, 0.0], [0.0, 0.0, 45.312]], "sites_fractional": [["Si", 0.0012, 0.502, 0.6057], ["Si", 0.1677, 0.8331, 0.6039], ["Si", 0.9978, 0.0071, 0.6037], ["Si", 0.1695, 0.3356, 0.6042], ["Si", 0.3375, 0.6652, 0.6044], ["Si", 0.3264, 0.1613, 0.6046], ["Si", 0.4968, 0.4918, 0.6051], ["Si", 0.6654, 0.8365, 0.605], ["Si", 0.4977, 0.0004, 0.6033], ["Si", 0.6721, 0.3378, 0.6056], ["Si", 0.8351, 0.6682, 0.6064], ["Si", 0.8294, 0.1649, 0.6048], ["C", 0.1684, 0.6654, 0.5914], ["C", 0.3323, 0.9991, 0.5902], ["C", 0.1664, 0.1686, 0.5899], ["C", 0.3359, 0.4999, 0.5902], ["C", 0.5, 0.8348, 0.5905], ["C", 0.5, 0.3283, 0.5916], ["C", 0.6656, 0.6664, 0.593], ["C", 0.8295, 0.0004, 0.5903], ["C", 0.6659, 0.1685, 0.5913], ["C", 0.8357, 0.5031, 0.5912], ["C", 0.9998, 0.8362, 0.5918], ["C", 0.998, 0.333, 0.5921], ["Si", 0.1668, 0.666, 0.5494], ["Si", 0.3332, 0.9999, 0.5489], ["Si", 0.1669, 0.1671, 0.5489], ["Si", 0.334, 0.4999, 0.5491], ["Si", 0.5, 0.8334, 0.549], ["Si", 0.4999, 0.332, 0.5496], ["Si", 0.6665, 0.6667, 0.55], ["Si", 0.8323, 0.0, 0.549], ["Si", 0.6666, 0.1673, 0.5493], ["Si", 0.8338, 0.5006, 0.5495], ["Si", 0.9996, 0.8336, 0.5497], ["Si", 0.9992, 0.3331, 0.5497], ["C", 0.1667, 0.5, 0.5354], ["C", 0.3333, 0.8333, 0.5354], ["C", 0.1667, 1.0, 0.5354], ["C", 0.3333, 0.3333, 0.5354], ["C", 0.5, 0.6667, 0.5354], ["C", 0.5, 0.1667, 0.5354], ["C", 0.6667, 0.5, 0.5354], ["C", 0.8333, 0.8333, 0.5354], ["C", 0.6667, 1.0, 0.5354], ["C", 0.8333, 0.3333, 0.5354], ["C", 0.0, 0.6667, 0.5354], ["C", 0.0, 0.1667, 0.5354], ["Si", 0.1667, 0.5, 0.4937], ["Si", 0.3333, 0.8333, 0.4937], ["Si", 0.1667, 1.0, 0.4937], ["Si", 0.3333, 0.3333, 0.4937], ["Si", 0.5, 0.6667, 0.4937], ["Si", 0.5, 0.1667, 0.4937], ["Si", 0.6667, 0.5, 0.4937], ["Si", 0.8333, 0.8333, 0.4937], ["Si", 0.6667, 1.0, 0.4937], ["Si", 0.8333, 0.3333, 0.4937], ["Si", 0.0, 0.6667, 0.4937], ["Si", 0.0, 0.1667, 0.4937], ["C", 0.1667, 0.6667, 0.4797], ["C", 0.3333, 0.0, 0.4797], ["C", 0.1667, 0.1667, 0.4797], ["C", 0.3333, 0.5, 0.4797], ["C", 0.5, 0.8333, 0.4797], ["C", 0.5, 0.3333, 0.4797], ["C", 0.6667, 0.6667, 0.4797], ["C", 0.8333, 0.0, 0.4797], ["C", 0.6667, 0.1667, 0.4797], ["C", 0.8333, 0.5, 0.4797], ["C", 0.0, 0.8333, 0.4797], ["C", 0.0, 0.3333, 0.4797], ["Si", 0.1667, 0.6667, 0.4381], ["Si", 0.3333, 0.0, 0.4381], ["Si", 0.1667, 0.1667, 0.4381], ["Si", 0.3333, 0.5, 0.4381], ["Si", 0.5, 0.8333, 0.4381], ["Si", 0.5, 0.3333, 0.4381], ["Si", 0.6667, 0.6667, 0.4381], ["Si", 0.8333, 0.0, 0.4381], ["Si", 0.6667, 0.1667, 0.4381], ["Si", 0.8333, 0.5, 0.4381], ["Si", 0.0, 0.8333, 0.4381], ["Si", 0.0, 0.3333, 0.4381], ["C", 1.0, 0.5, 0.4243], ["C", 0.1667, 0.8333, 0.4243], ["C", 0.0, 0.0, 0.4243], ["C", 0.1667, 0.3333, 0.4243], ["C", 0.3333, 0.6667, 0.4243], ["C", 0.3333, 0.1667, 0.4243], ["C", 0.5, 0.5, 0.4243], ["C", 0.6667, 0.8333, 0.4243], ["C", 0.5, 1.0, 0.4243], ["C", 0.6667, 0.3333, 0.4243], ["C", 0.8333, 0.6667, 0.4243], ["C", 0.8333, 0.1667, 0.4243], ["Si", 1.0, 0.5, 0.3825], ["Si", 0.1667, 0.8333, 0.3825], ["Si", 0.0, 0.0, 0.3825], ["Si", 0.1667, 0.3333, 0.3825], ["Si", 0.3333, 0.6667, 0.3825], ["Si", 0.3333, 0.1667, 0.3825], ["Si", 0.5, 0.5, 0.3825], ["Si", 0.6667, 0.8333, 0.3825], ["Si", 0.5, 1.0, 0.3825], ["Si", 0.6667, 0.3333, 0.3825], ["Si", 0.8333, 0.6667, 0.3825], ["Si", 0.8333, 0.1667, 0.3825], ["C", 0.1667, 0.6667, 0.3686], ["C", 0.3333, 0.0, 0.3686], ["C", 0.1667, 0.1667, 0.3686], ["C", 0.3333, 0.5, 0.3686], ["C", 0.5, 0.8333, 0.3686], ["C", 0.5, 0.3333, 0.3686], ["C", 0.6667, 0.6667, 0.3686], ["C", 0.8333, 0.0, 0.3686], ["C", 0.6667, 0.1667, 0.3686], ["C", 0.8333, 0.5, 0.3686], ["C", 0.0, 0.8333, 0.3686], ["C", 0.0, 0.3333, 0.3686], ["H", 0.1667, 0.6667, 0.345], ["H", 0.3333, 0.0, 0.345], ["H", 0.1667, 0.1667, 0.345], ["H", 0.3333, 0.5, 0.345], ["H", 0.5, 0.8333, 0.345], ["H", 0.5, 0.3333, 0.345], ["H", 0.6667, 0.6667, 0.345], ["H", 0.8333, 0.0, 0.345], ["H", 0.6667, 0.1667, 0.345], ["H", 0.8333, 0.5, 0.345], ["H", 0.0, 0.8333, 0.345], ["H", 0.0, 0.3333, 0.345], ["Si", 0.9992, 0.4995, 0.0018], ["Si", 0.1658, 0.8317, 0.0007], ["Si", 0.9962, 0.9921, 0.9995], ["Si", 0.1707, 0.3373, 0.9999], ["Si", 0.3332, 0.6679, 0.0002], ["Si", 0.3322, 0.164, 0.9999], ["Si", 0.5008, 0.4978, 0.9998], ["Si", 0.6647, 0.8325, 0.9991], ["Si", 0.4989, 0.9995, 0.0011], ["Si", 0.6659, 0.332, 0.0], ["Si", 0.8309, 0.6629, 0.0009], ["Si", 0.8405, 0.1703, 0.9986], ["C", 0.1661, 0.6666, 0.0141], ["C", 0.3322, 0.9991, 0.0142], ["C", 0.1651, 0.1646, 0.0127], ["C", 0.3367, 0.5017, 0.0138], ["C", 0.4998, 0.8341, 0.0141], ["C", 0.4988, 0.3308, 0.0137], ["C", 0.6652, 0.6658, 0.0135], ["C", 0.8334, 0.9999, 0.0129], ["C", 0.6695, 0.1665, 0.0127], ["C", 0.8311, 0.4969, 0.0145], ["C", 0.9992, 0.8297, 0.0142], ["C", 0.0027, 0.3343, 0.0141], ["Si", 0.1666, 0.6668, 0.0557], ["Si", 0.3328, 0.9997, 0.0558], ["Si", 0.1662, 0.1661, 0.055], ["Si", 0.3342, 0.5004, 0.0554], ["Si", 0.5001, 0.8334, 0.0555], ["Si", 0.4995, 0.3329, 0.0555], ["Si", 0.6659, 0.6665, 0.0553], ["Si", 0.8333, 0.0002, 0.0549], ["Si", 0.6677, 0.1666, 0.0551], ["Si", 0.8325, 0.4991, 0.0558], ["Si", 0.9999, 0.8326, 0.0556], ["Si", 0.0003, 0.3329, 0.0556], ["C", 0.1667, 0.5, 0.0693], ["C", 0.3333, 0.8333, 0.0693], ["C", 0.1667, 1.0, 0.0693], ["C", 0.3333, 0.3333, 0.0693], ["C", 0.5, 0.6667, 0.0693], ["C", 0.5, 0.1667, 0.0693], ["C", 0.6667, 0.5, 0.0693], ["C", 0.8333, 0.8333, 0.0693], ["C", 0.6667, 1.0, 0.0693], ["C", 0.8333, 0.3333, 0.0693], ["C", 0.0, 0.6667, 0.0693], ["C", 0.0, 0.1667, 0.0693], ["Si", 0.1667, 0.5, 0.1111], ["Si", 0.3333, 0.8333, 0.1111], ["Si", 0.1667, 1.0, 0.1111], ["Si", 0.3333, 0.3333, 0.1111], ["Si", 0.5, 0.6667, 0.1111], ["Si", 0.5, 0.1667, 0.1111], ["Si", 0.6667, 0.5, 0.1111], ["Si", 0.8333, 0.8333, 0.1111], ["Si", 0.6667, 1.0, 0.1111], ["Si", 0.8333, 0.3333, 0.1111], ["Si", 0.0, 0.6667, 0.1111], ["Si", 0.0, 0.1667, 0.1111], ["C", 0.1667, 0.6667, 0.1251], ["C", 0.3333, 0.0, 0.1251], ["C", 0.1667, 0.1667, 0.1251], ["C", 0.3333, 0.5, 0.1251], ["C", 0.5, 0.8333, 0.1251], ["C", 0.5, 0.3333, 0.1251], ["C", 0.6667, 0.6667, 0.1251], ["C", 0.8333, 0.0, 0.1251], ["C", 0.6667, 0.1667, 0.1251], ["C", 0.8333, 0.5, 0.1251], ["C", 0.0, 0.8333, 0.1251], ["C", 0.0, 0.3333, 0.1251], ["Si", 0.1667, 0.6667, 0.1667], ["Si", 0.3333, 0.0, 0.1667], ["Si", 0.1667, 0.1667, 0.1667], ["Si", 0.3333, 0.5, 0.1667], ["Si", 0.5, 0.8333, 0.1667], ["Si", 0.5, 0.3333, 0.1667], ["Si", 0.6667, 0.6667, 0.1667], ["Si", 0.8333, 0.0, 0.1667], ["Si", 0.6667, 0.1667, 0.1667], ["Si", 0.8333, 0.5, 0.1667], ["Si", 0.0, 0.8333, 0.1667], ["Si", 0.0, 0.3333, 0.1667], ["C", 1.0, 0.5, 0.1805], ["C", 0.1667, 0.8333, 0.1805], ["C", 0.0, 0.0, 0.1805], ["C", 0.1667, 0.3333, 0.1805], ["C", 0.3333, 0.6667, 0.1805], ["C", 0.3333, 0.1667, 0.1805], ["C", 0.5, 0.5, 0.1805], ["C", 0.6667, 0.8333, 0.1805], ["C", 0.5, 1.0, 0.1805], ["C", 0.6667, 0.3333, 0.1805], ["C", 0.8333, 0.6667, 0.1805], ["C", 0.8333, 0.1667, 0.1805], ["Si", 1.0, 0.5, 0.2223], ["Si", 0.1667, 0.8333, 0.2223], ["Si", 0.0, 0.0, 0.2223], ["Si", 0.1667, 0.3333, 0.2223], ["Si", 0.3333, 0.6667, 0.2223], ["Si", 0.3333, 0.1667, 0.2223], ["Si", 0.5, 0.5, 0.2223], ["Si", 0.6667, 0.8333, 0.2223], ["Si", 0.5, 1.0, 0.2223], ["Si", 0.6667, 0.3333, 0.2223], ["Si", 0.8333, 0.6667, 0.2223], ["Si", 0.8333, 0.1667, 0.2223], ["C", 0.1667, 0.6667, 0.2362], ["C", 0.3333, 0.0, 0.2362], ["C", 0.1667, 0.1667, 0.2362], ["C", 0.3333, 0.5, 0.2362], ["C", 0.5, 0.8333, 0.2362], ["C", 0.5, 0.3333, 0.2362], ["C", 0.6667, 0.6667, 0.2362], ["C", 0.8333, 0.0, 0.2362], ["C", 0.6667, 0.1667, 0.2362], ["C", 0.8333, 0.5, 0.2362], ["C", 0.0, 0.8333, 0.2362], ["C", 0.0, 0.3333, 0.2362], ["H", 0.1667, 0.6667, 0.2598], ["H", 0.3333, 0.0, 0.2598], ["H", 0.1667, 0.1667, 0.2598], ["H", 0.3333, 0.5, 0.2598], ["H", 0.5, 0.8333, 0.2598], ["H", 0.5, 0.3333, 0.2598], ["H", 0.6667, 0.6667, 0.2598], ["H", 0.8333, 0.0, 0.2598], ["H", 0.6667, 0.1667, 0.2598], ["H", 0.8333, 0.5, 0.2598], ["H", 0.0, 0.8333, 0.2598], ["H", 0.0, 0.3333, 0.2598], ["Ta", 0.5271, 0.3472, 0.9347], ["O", 0.8141, 0.0125, 0.6924], ["O", 0.6565, 0.4652, 0.9075], ["Ta", 0.7283, 0.8714, 0.87], ["Ta", 0.1365, 0.3711, 0.8649], ["O", 0.2419, 0.3616, 0.8318], ["La", 0.3722, 0.5661, 0.9285], ["O", 0.2859, 0.5248, 0.6977], ["O", 0.6563, 0.3318, 0.9635], ["La", 0.4599, 0.9839, 0.7361], ["O", 0.0925, 0.3815, 0.9115], ["O", 0.508, 0.8487, 0.6926], ["O", 0.6939, 0.3536, 0.6424], ["O", 0.6845, 0.4898, 0.6922], ["O", 0.3799, 0.8744, 0.912], ["O", 0.418, 0.3171, 0.7203], ["O", 0.4727, 0.347, 0.7896], ["La", 0.8386, 0.3108, 0.7536], ["O", 0.9591, 0.9392, 0.7425], ["La", 0.4792, 0.2487, 0.675], ["O", 0.1781, 0.9803, 0.9121], ["O", 0.679, 0.012, 0.8679], ["O", 0.1085, 0.1885, 0.8778], ["O", 0.6219, 0.1334, 0.6945], ["La", 0.4449, 0.5482, 0.8119], ["O", 0.9974, 0.692, 0.6915], ["O", 0.753, 0.317, 0.805], ["O", 0.9737, 0.3649, 0.8514], ["O", 0.6686, 0.7262, 0.7227], ["La", 0.6592, 0.9928, 0.9305], ["Ta", 0.8514, 0.5135, 0.6716], ["O", 0.2592, 0.9356, 0.8439], ["O", 0.0943, 0.3547, 0.7469], ["O", 0.1817, 0.3488, 0.9642], ["O", 0.7078, 0.659, 0.7913], ["O", 0.2975, 0.7296, 0.8104], ["O", 0.2416, 0.9579, 0.7669], ["La", 0.5403, 0.6413, 0.6728], ["La", 0.3084, 0.1558, 0.8724], ["O", 0.128, 0.1521, 0.7001], ["La", 0.2453, 0.7318, 0.675], ["O", 0.9909, 0.9723, 0.9637], ["La", 0.0332, 0.7516, 0.7425], ["Ta", 0.9387, 0.3892, 0.9305], ["O", 0.8569, 0.9192, 0.9028], ["O", 0.578, 0.7407, 0.8414], ["O", 0.7788, 0.2426, 0.9102], ["Ta", 0.3264, 0.9807, 0.937], ["O", 0.7136, 0.0179, 0.7513], ["La", 0.7619, 0.3626, 0.8674], ["La", 0.407, 0.8089, 0.8637], ["O", 0.5898, 0.2244, 0.7563], ["Ta", 0.6437, 0.0111, 0.6678], ["O", 0.4923, 0.4689, 0.641], ["La", 0.6162, 0.489, 0.7453], ["La", 0.0827, 0.9482, 0.6712], ["Ta", 0.2543, 0.8741, 0.8055], ["O", 0.1748, 0.8342, 0.6398], ["La", 0.0278, 0.2733, 0.6753], ["O", 0.3546, 0.6668, 0.6404], ["O", 0.8256, 0.6529, 0.9654], ["O", 0.8088, 0.1528, 0.6418], ["O", 0.4614, 0.0221, 0.7998], ["O", 0.874, 0.8825, 0.8394], ["O", 0.9429, 0.5345, 0.9076], ["O", 0.4872, 0.003, 0.9644], ["O", 0.995, 0.4978, 0.9658], ["O", 0.9892, 0.0279, 0.639], ["Ta", 0.7856, 0.9223, 0.7291], ["O", 0.3373, 0.1567, 0.9628], ["O", 0.8014, 0.587, 0.847], ["O", 0.4701, 0.1607, 0.9141], ["O", 0.0353, 0.7647, 0.8009], ["O", 0.57, 0.7659, 0.898], ["O", 0.6589, 0.8502, 0.6418], ["O", 0.356, 0.3327, 0.9132], ["O", 0.1753, 0.8434, 0.9635], ["Ta", 0.556, 0.231, 0.801], ["O", 0.4082, 0.5544, 0.7597], ["O", 0.5032, 0.0037, 0.6405], ["O", 0.5, 0.4812, 0.9628], ["O", 0.2318, 0.6963, 0.7385], ["O", 0.8408, 0.6625, 0.6428], ["O", 0.8574, 0.1863, 0.9617], ["O", 0.2857, 0.5655, 0.8743], ["O", 0.3066, 0.1403, 0.6404], ["La", 0.0969, 0.1595, 0.9318], ["O", 0.5216, 0.2435, 0.8426], ["O", 0.1772, 0.3459, 0.6395], ["Ta", 0.2544, 0.533, 0.7373], ["Ta", 0.8551, 0.7233, 0.8188], ["O", 0.8557, 0.5281, 0.7533], ["O", 0.2866, 0.9692, 0.7034], ["O", 0.6562, 0.8348, 0.9634], ["La", 0.9323, 0.7566, 0.9263], ["La", 0.2164, 0.1687, 0.7438], ["O", 0.9997, 0.5085, 0.6426], ["O", 0.3312, 0.6727, 0.9647], ["O", 0.9011, 0.4009, 0.697]]}, "definitions": "The barrier for holes is the channel's valence edge less the insulator's, and that for electrons is the insulator's conduction edge less the channel's. By our own rule, the glass's valence edge passes over one filled level for every 20 anions, which in oxides usually puts it 0.2 to 0.7 eV under the highest, and with nitrogen can put it further. Its conduction edge passes over up to as many empty levels that are spread over fewer than ten atoms.", "run_times": ["r²SCAN and HSE06 on the channel's crystal (8 atoms): 8 s on 16 vCPUs (Intel Xeon).", "melt, quench and vibrations of the glass with PET-MAD, 6 runs (93 atoms): 707 to 1,874 s each on 4 vCPUs (AMD EPYC, Intel Xeon).", "r²SCAN relaxation of the glass in the DFT code, 6 runs (93 atoms): 169 to 746 s each on 16 vCPUs (AMD EPYC, Intel Xeon).", "levels of the glass in the DFT code, once with HSE06 and twice with dielectric-dependent PBE0, 6 runs (93 atoms): 213 to 417 s each on 16 vCPUs (AMD EPYC, Intel Xeon).", "melt and quench of the insulator on the channel with PET-MAD, 10 runs (267 atoms): 1,206 to 1,917 s each on 16 vCPUs (AMD EPYC).", "r²SCAN relaxation of the stack in the DFT code, 10 runs (363 atoms): 194 to 410 s each on 16 vCPUs (AMD EPYC, Intel Xeon)."]}